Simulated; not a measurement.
{"material": "amorphous Zr₂Al₂O₇", "defect": "interstitial B", "method": "These results are calculated by density functional theory, in the hybrid HSE06 unless a key names another functional. The film is modelled by 6 periodic cells, with no surface, which were chosen from 8 for a low energy and a wide gap. First the learned potential PET-MAD-S 1.6 quenched them from the melt at about 60 K/ps, with springs to keep hot anions from pairing. r²SCAN then aged each by keeping whichever of over 100 local disturbances lowered it, and r²SCAN+rVV10 relaxed it to zero stress. Plain r²SCAN then relaxed its atoms once more. Each site is a random hollow of a cell. The film only relaxes about the defect, and isn't melted or annealed with it, so an impurity that was there during growth may be bonded otherwise. The search can move the defect by a bond or more, and to another place at each charge. Our plane-wave PAW DFT code relaxed each charge at fixed volume and spin, first in r²SCAN (500 eV) from distorted starts and from the neighbouring charges' structures, and then in HSE06 (450 eV) from the best of those, at Γ. Spin–orbit coupling and zero-point motion are left out. Charged cells have Kumagai and Oba's correction, and vertical levels that of Gake et al., both in our own code, with the film's dielectric constants from perturbation theory in r²SCAN, at Γ in one to three of its cells.", "known_error": "In our tests, mostly on vacancies, H and main-group guests in oxides and nitrides, a site's thermodynamic level in HSE06 moved by 0.05 eV in VASP at the same structures (root mean square), by 0.2 in a cell four times as large, and by 0.2 with 60% more starts, which moved a mean of six sites by 0.1. Most hardly moved, and a few by 1 eV or more. Those starts moved HSE06's vertical levels by 0.4 eV, and formation energies in both HSE06 and r²SCAN by 0.2, apart from two sites in Si₃N₄. Where we compared them, HSE06's gaps of such cells lay from about 1.5 eV under measured ones (SiO₂ and AlN) to about 1 over (Nb₂O₅), so whether a level near an edge is in a real film's gap isn't settled.", "check_against_measurements": "In HSE06, eleven vertical levels in amorphous oxides were 0.9 eV from measured absorption, photoemission and detrapping energies (root mean square), which misses our bar of 0.6, though an absorption also has the attraction that these leave out. The error in a change was 1.2 eV, against 2.1 for predicting none. HSE06's thermodynamic levels in two silicate glasses failed against redox potentials in melts: under 80% of pairs were in order, and changes were worse than predicting none. A melt compensates each charge and these cells don't, and the errors follow the defect's charge, by about 1 eV for each unit.", "definitions": "A level is the Fermi level at which two relaxed charges are equal in energy, whatever barrier lies between them. A vertical level keeps the atoms of its first charge, and has no attraction between electron and hole. Each method's edges are its own highest filled and lowest empty levels of the same cell with nothing added. They can be tail states, and they and the film's own traps can lie on the miscoordinated atoms that a fast quench leaves. U is the level at which a charge gains an electron less that at which it loses one. It is given only at sites where every carrier is on or beside the defect, and the spin on the B changes in both steps with no bond between anions made or broken, so its mean needn't be the difference of the mean levels. A carrier counts as spread if under about half of it lies in a sphere of 15 atoms' volume. So small a cell can't hold a shallow, hydrogen-like state. A state with no unpaired electron is spin-restricted. Each method has its own state of each charge, which is the lowest that it found, except that one with a spread carrier has to be 0.7 eV lower to count, and one with a carrier trapped elsewhere 0.5 eV. Charges that weren't tried can be lower, as the film itself can trap further carriers. A bond is any contact within 0.45 Å of the covalent radii's sum that no third atom bridges at over 80°. Formation energies have the Fermi level at the method's own valence edge, and exchange atoms with α-rhombohedral B. They leave out what the glass itself gained, where undoing the defect shows a gain. If the B held all the change, its formal valence would be the charge. An atom's spin or share is that in its Voronoi cell.", "charges_tried": ["+3", "+2", "+1"], "site": "5 of 6", "place_angstrom": [0.1, 9.43, 4.71], "the_host_cells_atoms_by_number_of_bonds_in_r2scan": {"Al": {"4": 6, "5": 8, "6": 6}, "O": {"2": 1, "3": 45, "4": 22, "5": 2}, "Zr": {"5": 1, "6": 5, "7": 12, "8": 2}}, "structure_before_relaxing_made_from_the_r2scan_host": {"lattice_angstrom": [[10.869, -0.009, 0.049], [-0.009, 10.993, -0.006], [0.049, -0.006, 10.431]], "positions_angstrom": {"Al1": [4.54, 2.2, 2.85], "Al2": [7.23, 6.58, 1.4], "Al3": [8.77, 4.85, 7.53], "Al4": [7.01, 7.08, 8.87], "Al5": [2.07, 6.8, 0.19], "Al6": [7.71, 7.57, 6.02], "Al7": [2.4, 2.73, 5.15], "Al8": [10.61, 6.17, 1.85], "Al9": [3.78, 3.19, 8.09], "Al10": [0.81, 1.35, 6.95], "Al11": [2.2, 9.69, 9.17], "Al12": [6.32, 4.21, 2.94], "Al13": [1.89, 7.08, 7.37], "Al14": [0.9, 4.27, 7.18], "Al15": [6.48, 4.08, 9.86], "Al16": [10.73, 0.27, 9.33], "Al17": [2.63, 1.6, 0.32], "Al18": [9.0, 5.16, 4.29], "Al19": [6.86, 0.26, 3.56], "Al20": [4.09, 6.06, 8.89], "O21": [10.3, 10.08, 3.22], "O22": [1.22, 5.75, 6.29], "O23": [7.69, 0.36, 1.95], "O24": [5.91, 7.18, 5.48], "O25": [10.47, 1.78, 8.33], "O26": [1.42, 1.98, 3.73], "O27": [4.53, 3.98, 2.56], "O28": [4.63, 10.39, 7.67], "O29": [9.18, 8.86, 5.87], "O30": [0.25, 7.78, 7.9], "O31": [10.21, 2.39, 2.43], "O32": [8.55, 1.32, 4.14], "O33": [1.42, 8.1, 5.55], "O34": [4.32, 8.1, 2.23], "O35": [5.29, 10.44, 3.0], "O36": [7.63, 3.9, 8.44], "O37": [5.32, 7.36, 8.68], "O38": [1.88, 6.07, 2.02], "O39": [0.51, 9.73, 10.02], "O40": [10.82, 4.63, 1.04], "O41": [3.54, 6.63, 4.18], "O42": [6.42, 0.64, 5.35], "O43": [9.19, 2.91, 10.43], "O44": [3.74, 6.48, 6.97], "O45": [0.26, 7.19, 0.34], "O46": [8.87, 6.48, 2.0], "O47": [2.47, 8.55, 0.35], "O48": [7.41, 9.53, 4.18], "O49": [6.85, 8.86, 7.02], "O50": [2.08, 10.28, 2.38], "O51": [0.95, 1.31, 10.34], "O52": [6.52, 2.17, 9.91], "O53": [3.2, 10.86, 10.04], "O54": [3.78, 2.18, 9.52], "O55": [10.35, 4.6, 8.26], "O56": [3.42, 3.81, 6.41], "O57": [3.84, 1.22, 1.6], "O58": [3.95, 1.98, 4.45], "O59": [6.32, 2.14, 3.16], "O60": [8.75, 4.31, 5.85], "O61": [2.49, 1.23, 6.31], "O62": [0.74, 2.95, 6.05], "O63": [5.01, 1.94, 7.36], "O64": [8.09, 3.92, 3.42], "O65": [10.67, 5.2, 3.64], "O66": [2.02, 3.2, 0.94], "O67": [2.32, 4.39, 4.16], "O68": [6.96, 5.92, 10.2], "O69": [0.12, 7.64, 2.97], "O70": [9.61, 9.98, 8.11], "O71": [7.2, 0.06, 8.56], "O72": [9.12, 0.4, 10.19], "O73": [4.91, 4.48, 8.81], "O74": [3.83, 6.16, 0.27], "O75": [8.26, 1.65, 6.8], "O76": [1.89, 3.52, 8.45], "O77": [9.44, 9.06, 1.13], "O78": [2.25, 6.23, 8.94], "O79": [1.17, 10.76, 7.96], "O80": [8.04, 6.51, 7.5], "O81": [5.61, 10.26, 0.19], "O82": [6.89, 3.91, 1.23], "O83": [6.0, 4.2, 4.88], "O84": [10.73, 0.31, 5.83], "O85": [6.07, 6.02, 2.65], "O86": [2.76, 8.61, 7.89], "O87": [4.41, 9.47, 5.24], "O88": [7.09, 8.33, 1.95], "O89": [8.47, 6.82, 4.56], "O90": [7.97, 8.31, 9.63], "Zr91": [5.14, 0.71, 9.17], "Zr92": [10.55, 0.92, 3.88], "Zr93": [4.37, 0.57, 5.95], "Zr94": [3.9, 10.02, 1.46], "Zr95": [7.96, 10.5, 6.7], "Zr96": [8.28, 1.89, 8.83], "Zr97": [4.37, 5.26, 5.45], "Zr98": [0.68, 9.19, 1.63], "Zr99": [0.15, 9.37, 6.51], "Zr100": [9.99, 8.29, 9.5], "Zr101": [1.05, 3.66, 2.59], "Zr102": [7.61, 10.09, 0.36], "Zr103": [0.35, 3.29, 9.92], "Zr104": [8.88, 8.44, 3.13], "Zr105": [4.71, 8.46, 6.99], "Zr106": [7.42, 2.65, 5.23], "Zr107": [8.27, 2.4, 1.75], "Zr108": [3.98, 5.94, 2.19], "Zr109": [5.53, 8.5, 3.76], "Zr110": [1.43, 6.46, 4.34], "B111": [0.1, 9.43, 4.71]}}, "gap_in_hse06_ev": 4.98, "gap_in_r2scan_ev": 3.8, "levels": [{"charges": "+3/+2", "above_valence_edge_in_hse06_ev": 3.92, "below_conduction_edge_in_hse06_ev": 1.06, "above_valence_edge_in_r2scan_ev": 3.01, "notes_on_hse06": ["Here a carrier lies mainly on the film's atoms beyond the defect's first neighbours at charge +2, in a trap that the film has anyway or that the defect made."]}, {"charges": "+2/+1", "above_valence_edge_in_hse06_ev": 4.04, "below_conduction_edge_in_hse06_ev": 0.94, "above_valence_edge_in_r2scan_ev": 3.22, "notes_on_hse06": ["Here a carrier lies mainly on the film's atoms beyond the defect's first neighbours at charge +2, in a trap that the film has anyway or that the defect made."]}], "vertical_levels": [{"from_charge": "+1", "to_charge": "+2", "above_valence_edge_in_hse06_ev": 1.15, "below_conduction_edge_in_hse06_ev": 3.83}], "states_in_hse06": [{"charge": "+3", "unpaired_electrons": 0, "lowest_of_the_charges_tried_at_fermi_levels": "below 3.92 eV", "formation_energy_in_r2scan_ev": -7.21, "correction_included_in_hse06_ev": 1.06, "bonds_of_the_added_B": "O at 1.36, O at 1.38, O at 1.38 Å", "unpaired_electrons_tried_in_either_method": [0], "starts": {"HSE06": 1, "r²SCAN": 14}, "largest_force_ev_per_angstrom": 0.03, "relaxed_positions_of_atoms_that_moved_over_0.15_angstrom": {"Al4": [7.01, 7.0, 9.02], "Al6": [7.34, 7.16, 6.12], "Al9": [4.23, 3.14, 7.85], "Al10": [1.07, 1.45, 7.23], "Al16": [10.82, 0.31, 9.48], "Al17": [2.74, 1.71, 0.12], "O21": [10.95, 10.96, 3.18], "O23": [7.67, 0.51, 1.9], "O24": [5.69, 7.06, 5.46], "O26": [1.58, 1.73, 3.56], "O29": [9.56, 9.29, 5.23], "O31": [10.26, 2.71, 2.82], "O36": [7.73, 3.74, 8.51], "O43": [9.25, 2.54, 10.55], "O45": [0.18, 7.31, 0.4], "O46": [8.88, 6.56, 2.17], "O47": [2.39, 8.63, 0.52], "O49": [6.9, 8.72, 6.85], "O50": [2.22, 10.53, 2.49], "O52": [6.49, 2.08, 9.79], "O54": [3.83, 2.05, 9.14], "O57": [3.94, 1.33, 1.43], "O61": [2.64, 1.33, 6.35], "O62": [0.67, 2.9, 5.81], "O63": [5.44, 2.14, 6.94], "O66": [2.04, 3.29, 0.77], "O69": [0.19, 7.82, 3.08], "O70": [9.5, 9.7, 7.75], "O71": [7.12, 0.06, 8.25], "O72": [9.12, -0.08, 9.98], "O75": [8.42, 1.54, 6.65], "O76": [1.57, 3.06, 8.23], "O77": [9.49, 9.3, 1.66], "O79": [1.21, 10.78, 8.1], "O80": [7.91, 6.34, 7.6], "O82": [6.88, 3.77, 1.24], "O84": [11.11, 0.39, 5.94], "O89": [8.42, 6.79, 4.78], "O90": [8.04, 8.18, 9.81], "Zr91": [5.28, 0.57, 9.15], "Zr92": [10.34, 1.6, 4.57], "Zr95": [7.96, 10.38, 6.41], "Zr96": [8.28, 1.68, 8.76], "Zr100": [9.98, 8.42, 9.34], "Zr101": [1.11, 3.78, 2.45], "Zr102": [7.68, 9.95, 0.66], "Zr104": [8.9, 8.39, 3.43], "Zr106": [7.06, 2.59, 5.45], "Zr107": [8.34, 2.49, 1.96], "B111": [1.36, 11.45, 3.07]}}, {"charge": "+2", "unpaired_electrons": 1, "carriers": "some trapped elsewhere in the film", "lowest_of_the_charges_tried_at_fermi_levels": "above 3.92 eV and below 4.04 eV", "formation_energy_in_r2scan_ev": -4.2, "correction_included_in_hse06_ev": 0.62, "bonds_of_the_added_B": "O at 1.36, O at 1.39, O at 1.43 Å", "atoms_with_most_spin": [{"atom": "Zr98", "spin": 0.45, "from_the_added_atom_angstrom": 3.4, "bonds": "O at 2.11, O at 2.16, O at 2.18, O at 2.20, O at 2.20, O at 2.28, O at 2.43 Å"}, {"atom": "Zr94", "spin": 0.2, "from_the_added_atom_angstrom": 3.4, "bonds": "O at 2.11, O at 2.15, O at 2.16, O at 2.17, O at 2.21, O at 2.23, O at 2.31 Å"}], "unpaired_electrons_tried_in_either_method": [1], "starts": {"HSE06": 2, "r²SCAN": 22}, "largest_force_ev_per_angstrom": 0.025, "relaxed_positions_of_atoms_that_moved_over_0.15_angstrom": {"Al2": [7.28, 6.42, 1.38], "O21": [10.44, 10.12, 3.19], "O24": [5.91, 7.41, 5.37], "O33": [1.61, 8.43, 5.23], "O34": [4.46, 8.02, 2.13], "O48": [7.54, 9.54, 4.07], "O50": [2.42, 9.43, 3.2], "O57": [3.68, 1.1, 1.75], "O87": [3.8, 9.42, 5.2], "Zr97": [4.22, 5.15, 5.43], "Zr109": [5.81, 8.39, 3.52], "B111": [2.63, 9.12, 4.51]}}, {"charge": "+1", "unpaired_electrons": 0, "carriers": "on or beside the defect", "lowest_of_the_charges_tried_at_fermi_levels": "above 4.04 eV", "formation_energy_in_r2scan_ev": -0.98, "correction_included_in_hse06_ev": 0.21, "bonds_of_the_added_B": "O at 1.38, O at 1.40, Zr at 2.85 Å", "unpaired_electrons_tried_in_either_method": [0, 2], "starts": {"HSE06": 1, "r²SCAN": 34}, "largest_force_ev_per_angstrom": 0.02, "relaxed_positions_of_atoms_that_moved_over_0.15_angstrom": {"Al13": [1.97, 7.08, 7.52], "O21": [10.17, 10.07, 2.99], "O22": [1.31, 5.9, 6.26], "O30": [0.33, 7.84, 7.75], "O31": [10.16, 2.22, 2.49], "O33": [1.48, 8.35, 5.01], "O41": [3.57, 6.41, 4.24], "O47": [2.45, 8.63, 0.51], "O50": [1.98, 9.66, 3.02], "O57": [3.65, 1.07, 1.72], "O67": [2.13, 4.3, 4.06], "O77": [9.43, 8.96, 1.0], "O84": [10.41, 0.45, 6.01], "Zr92": [10.57, 0.74, 4.0], "Zr97": [4.56, 5.34, 5.59], "Zr99": [0.21, 9.51, 6.42], "Zr101": [0.9, 3.51, 2.6], "Zr110": [1.43, 6.31, 4.22], "B111": [1.48, 9.56, 4.3]}}]}